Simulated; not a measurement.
{"formula": "SrPt2Ge2", "space_group": "P4/nmm", "property": "phonon-limited electrical resistivity", "method": {"name": "An attempt at harmonic phonons and their coupling to the electrons by linear response in PBEsol, with spin–orbit coupling", "program": "dft", "known_error": "In our tests on 16 heavy metals it gave 0.6 to 1.3 times the measured resistivities, and typically 0.85 times."}, "notes": ["The second relaxation has no spin–orbit coupling.", "It's in PBEsol since we don't run r²SCAN's linear response with spin–orbit coupling."], "structure": {"origin_choice": 2, "cell": {"a": 4.426, "c": 10.052}, "sites": [["Sr", "2c", 0.25, 0.25, 0.2533], ["Pt", "2a", 0.75, 0.25, 0], ["Pt", "2c", 0.25, 0.25, 0.6226], ["Ge", "2b", 0.75, 0.25, 0.5], ["Ge", "2c", 0.25, 0.25, 0.8751]], "relaxed_in": "r²SCAN", "starting_structure": "a calculated one from the Materials Cloud three-dimensional crystals database, as copied in the data set Massive Atomic Diversity"}, "values": {"resistivity_300K_microohm_cm": null}, "ground_state": {"method": "r²SCAN", "program": "dft", "energy_above_hull_meV_per_atom": 9, "magnetic_order": "none"}, "notes_on_the_results": {"notes": ["No value is given. In PBEsol it has an imaginary harmonic phonon, of 3.8i meV at q = (0.5, 0, 0) in the reciprocal axes of the cell that is given. The crystal may distort, or be held by its atoms' own motion, or the functional may be wrong. A mode this small can also come from too few k-points. Over the two modes of that frequency, Pt has 62% of the atoms' mean square displacement and Ge 36%. That displacement is 100% in the plane of a and b. Of the mean square motion between Pt and its nearest neighbours (Ge), 3% is along the bonds and the rest across them. For the linear response, the crystal was first relaxed again in PBEsol, where its volume is 2.0% smaller.", "The remaining notes are on the crystal's structure and ground state.", "The crystal lies 9 meV per atom above another structure of this formula, one built by analogy with a form of CaPt₂Ge₂, in space group P2_1/c."]}, "run_times": {"this_property": ["PBEsol single point, 2 runs (10 atoms): 7 s (75 k-points) and 16 s (486 k-points) on 4 vCPUs (AMD EPYC).", "PBEsol relaxation (10 atoms, 196 k-points, 5 steps): 18 s on 4 vCPUs (AMD EPYC).", "PBEsol+SOC DFPT electron–phonon coupling with its ground state, Boltzmann resistivity and Eliashberg equations, stopped early after an imaginary phonon (10 atoms, 216 k-points, 8-point q-mesh): 9.5 min on 60 vCPUs (Intel Xeon).", "Together these used 9.5 vCPU-hours."]}}